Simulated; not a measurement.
{"material": "amorphous Ta₀.₈Mg₀.₂O₂.₂ on GaN", "family": "amorphous insulators on GaN and silicon carbide", "design": {"channel": "GaN", "host": "Ta", "guest": "Mg", "share": 0.2, "nitrogen": 0}, "what": "one cell of amorphous Ta₀.₈Mg₀.₂O₂.₂", "formula": "Mg6Ta24O66", "method": "Quenched from the melt with the learned potential PET-MAD, which also gave the vibrations, and relaxed with its cell in r²SCAN (our DFT code). The gap with vibrations is from one snapshot, so its difference from the gap at rest is noisy. A gap is at Γ. It passes over one filled level for every 20 anions, and up to as many empty ones that are spread over fewer than ten atoms. The optical permittivity is from r²SCAN in VASP.", "check_against_measurements": {"summary": "Barriers for holes were compared with 18 photoemission values from three groups, mostly of simple oxides on GaN. A change of insulator within one group's values was 0.63 eV off, against 1.03 eV for predicting no change, but among the metal oxides alone it was hardly better than predicting no change. Barriers for electrons failed the same check (1.6 eV off, no better than no change), and oxynitrides, the interface's own dipole and the other properties are unchecked.", "properties": {"barrier for holes": {"bar": "missed, with an error in a change of 0.63 eV, where 0.5 was allowed and predicting no change gives 1.03", "least_change_taken_as_resolved": "0.65 eV"}}, "failed": {"barrier for electrons": "an error in a change of 1.63 eV, against a bar of 0.50 and 1.60 for predicting no change"}}, "known_limit": "Against 12 measured cases on GaN and SiC, ten of this method's conduction edges were within about 0.8 eV, as often high as low. MgO's was about 3 eV too low, and that of an oxide of Al and Ti 1.5 eV too high. So a change in the barrier for electrons between insulators was no better than predicting none.", "caveats": ["By our own rule, a cell is partly crystallised if its cations' strongest Bragg peak is over half a perfect crystal's. Glassy ones have 0.15 to 0.4 of it, and some lie between.", "The hybrid's gaps of these glasses can miss those of real films by about 2 eV either way. Silica's is 9.9 eV against a measured 8.9 (Afanas'ev and Stesmans, 2000), and MgO's barriers on GaN are 2.3 eV for holes and 0.1 for electrons, against a measured 1.2 and 2.8 (Supardan and colleagues, 2019)."], "quench_ps": 13.8, "partly_crystallised": false, "density_g_cm3": 6.247, "optical_permittivity_zz": 3.579, "gap_ev": {"r2scan": 3.997, "hse06": 5.066, "dielectric_dependent_pbe0": 6.11, "dielectric_dependent_pbe0_with_vibrations": 5.878}, "cations": {"Mg": {"anions_around": 4.667, "median_bond_angstrom": 2.02}, "Ta": {"anions_around": 5.375, "median_bond_angstrom": 1.939}}, "largest_force_left_ev_angstrom": 0.039, "structure_from_learned_potential": {"lattice_angstrom": [[11.336, 0.0, 0.0], [0.0, 11.336, 0.0], [0.0, 0.0, 11.336]], "sites_fractional": [["O", 0.5033, 0.3462, 0.684], ["Ta", 0.7517, 0.3247, 0.1727], ["O", 0.2852, 0.1382, 0.1516], ["O", 0.4917, 0.0778, 0.6708], ["Ta", 0.7913, 0.138, 0.4367], ["Ta", 0.9451, 0.9385, 0.2235], ["O", 0.8538, 0.8218, 0.3198], ["O", 0.3082, 0.0409, 0.3566], ["O", 0.7392, 0.6436, 0.8335], ["O", 0.626, 0.8737, 0.1619], ["Ta", 0.3486, 0.8797, 0.9328], ["O", 0.3119, 0.0394, 0.9178], ["Ta", 0.9971, 0.4649, 0.6528], ["O", 0.8321, 0.264, 0.3181], ["O", 0.1538, 0.5477, 0.6225], ["Ta", 0.4253, 0.7018, 0.3864], ["Ta", 0.6718, 0.0367, 0.1298], ["O", 0.1362, 0.2455, 0.3297], ["Ta", 0.7173, 0.5171, 0.9574], ["O", 0.8285, 0.9461, 0.1136], ["O", 0.2775, 0.6409, 0.3059], ["Mg", 0.9907, 0.2112, 0.2483], ["O", 0.2689, 0.9104, 0.0868], ["O", 0.0941, 0.8001, 0.6379], ["O", 0.1444, 0.1956, 0.9501], ["O", 0.9214, 0.053, 0.3365], ["O", 0.735, 0.4853, 0.1284], ["O", 0.4196, 0.7446, 0.0278], ["O", 0.0755, 0.8258, 0.2149], ["O", 0.3621, 0.2885, 0.9723], ["Mg", 0.9169, 0.5913, 0.3895], ["O", 0.2885, 0.2173, 0.745], ["O", 0.6503, 0.6738, 0.0232], ["O", 0.3201, 0.7459, 0.5135], ["O", 0.4988, 0.8915, 0.8678], ["O", 0.7387, 0.9714, 0.4771], ["O", 0.6762, 0.4581, 0.5426], ["O", 0.3183, 0.4491, 0.8174], ["O", 0.6623, 0.4448, 0.792], ["Ta", 0.2099, 0.3239, 0.8615], ["Ta", 0.0087, 0.4909, 0.0712], ["Mg", 0.9928, 0.1783, 0.6959], ["O", 0.933, 0.5999, 0.7157], ["O", 0.07, 0.684, 0.4146], ["O", 0.677, 0.0517, 0.9472], ["Ta", 0.7376, 0.8131, 0.4384], ["O", 0.8015, 0.1683, 0.0948], ["Ta", 0.4364, 0.2239, 0.1018], ["Ta", 0.1754, 0.0569, 0.0359], ["O", 0.0981, 0.04, 0.7083], ["O", 0.9595, 0.4685, 0.4991], ["O", 0.243, 0.8228, 0.8183], ["O", 0.1433, 0.6099, 0.0851], ["O", 0.862, 0.3536, 0.6866], ["O", 0.4702, 0.55, 0.4516], ["Ta", 0.6999, 0.3349, 0.6603], ["Mg", 0.3695, 0.968, 0.2157], ["O", 0.4014, 0.2969, 0.2456], ["O", 0.4944, 0.0587, 0.1186], ["O", 0.7475, 0.6229, 0.3779], ["Mg", 0.5896, 0.7462, 0.8503], ["O", 0.1108, 0.4218, 0.96], ["O", 0.0516, 0.0638, 0.1548], ["O", 0.6966, 0.8506, 0.7446], ["O", 0.3505, 0.2397, 0.4903], ["O", 0.6832, 0.0884, 0.2822], ["Ta", 0.0929, 0.9033, 0.7852], ["O", 0.6772, 0.2234, 0.531], ["O", 0.7732, 0.3497, 0.9639], ["O", 0.0892, 0.335, 0.7332], ["O", 0.6851, 0.2017, 0.7736], ["O", 0.8942, 0.5564, 0.9799], ["O", 0.6019, 0.2613, 0.104], ["Ta", 0.8237, 0.7452, 0.7332], ["O", 0.9051, 0.1557, 0.5471], ["Ta", 0.1667, 0.6913, 0.5477], ["O", 0.6428, 0.3787, 0.3028], ["Ta", 0.4836, 0.4767, 0.8141], ["O", 0.9973, 0.5655, 0.2373], ["O", 0.5385, 0.6182, 0.2569], ["O", 0.9353, 0.841, 0.802], ["O", 0.4896, 0.6281, 0.7711], ["Ta", 0.4113, 0.2114, 0.6419], ["Ta", 0.7788, 0.1858, 0.9161], ["Ta", 0.1315, 0.6727, 0.2353], ["Ta", 0.5431, 0.7341, 0.1348], ["O", 0.5738, 0.7751, 0.4438], ["Mg", 0.6035, 0.0046, 0.7843], ["O", 0.8238, 0.7465, 0.5629], ["O", 0.9406, 0.3542, 0.1409], ["O", 0.0812, 0.9499, 0.9451], ["O", 0.4277, 0.8131, 0.2611], ["Ta", 0.6244, 0.5116, 0.3933], ["O", 0.914, 0.146, 0.8471], ["Ta", 0.2882, 0.1988, 0.3367], ["O", 0.5429, 0.483, 0.9684]]}, "structure_after_r2scan": {"lattice_angstrom": [[11.347, 0.034, -0.184], [0.034, 11.456, 0.047], [-0.184, 0.047, 11.342]], "sites_fractional": [["O", 0.5053, 0.3472, 0.6769], ["Ta", 0.7511, 0.3255, 0.1703], ["O", 0.2814, 0.1346, 0.155], ["O", 0.4922, 0.079, 0.6765], ["Ta", 0.7951, 0.1369, 0.4385], ["Ta", 0.9431, 0.9386, 0.2245], ["O", 0.8527, 0.8259, 0.3209], ["O", 0.3002, 0.0305, 0.3583], ["O", 0.7413, 0.6488, 0.8412], ["O", 0.6235, 0.8734, 0.1472], ["Ta", 0.3473, 0.8827, 0.9322], ["O", 0.3169, 0.0416, 0.9249], ["Ta", 0.9997, 0.4707, 0.6569], ["O", 0.8306, 0.2599, 0.3155], ["O", 0.151, 0.5608, 0.6308], ["Ta", 0.4265, 0.7023, 0.386], ["Ta", 0.6692, 0.0387, 0.1297], ["O", 0.1314, 0.2384, 0.327], ["Ta", 0.7155, 0.5189, 0.9571], ["O", 0.8244, 0.947, 0.1136], ["O", 0.2805, 0.644, 0.2994], ["Mg", 0.985, 0.2042, 0.2433], ["O", 0.2655, 0.9097, 0.0857], ["O", 0.0944, 0.8127, 0.626], ["O", 0.1466, 0.1915, 0.9446], ["O", 0.925, 0.0532, 0.336], ["O", 0.7416, 0.4875, 0.1275], ["O", 0.4102, 0.7435, 0.0276], ["O", 0.0714, 0.825, 0.2146], ["O", 0.3571, 0.2926, 0.9867], ["Mg", 0.9222, 0.5862, 0.3847], ["O", 0.2942, 0.2202, 0.7535], ["O", 0.6396, 0.6663, 0.022], ["O", 0.3234, 0.7434, 0.5115], ["O", 0.4982, 0.8872, 0.8716], ["O", 0.7457, 0.9722, 0.4814], ["O", 0.6796, 0.4604, 0.5385], ["O", 0.324, 0.4465, 0.8171], ["O", 0.6698, 0.45, 0.787], ["Ta", 0.2172, 0.3244, 0.8695], ["Ta", 0.0115, 0.4847, 0.0722], ["Mg", 0.99, 0.1899, 0.7028], ["O", 0.9279, 0.5998, 0.7188], ["O", 0.0733, 0.6813, 0.4116], ["O", 0.6711, 0.0567, 0.946], ["Ta", 0.74, 0.8166, 0.439], ["O", 0.7992, 0.1667, 0.0985], ["Ta", 0.4329, 0.2194, 0.1137], ["Ta", 0.1712, 0.0543, 0.0351], ["O", 0.0928, 0.0489, 0.7071], ["O", 0.9637, 0.4703, 0.502], ["O", 0.2432, 0.8315, 0.8112], ["O", 0.1326, 0.6177, 0.0798], ["O", 0.867, 0.3535, 0.6835], ["O", 0.476, 0.5537, 0.4487], ["Ta", 0.7039, 0.3394, 0.6567], ["Mg", 0.3657, 0.9651, 0.2178], ["O", 0.4017, 0.284, 0.2604], ["O", 0.4907, 0.0566, 0.125], ["O", 0.7534, 0.6242, 0.3759], ["Mg", 0.5889, 0.7448, 0.8468], ["O", 0.123, 0.416, 0.9749], ["O", 0.0482, 0.0599, 0.1494], ["O", 0.6935, 0.8497, 0.7446], ["O", 0.3394, 0.2284, 0.4971], ["O", 0.6849, 0.0784, 0.2842], ["Ta", 0.0913, 0.9091, 0.7754], ["O", 0.6848, 0.2246, 0.5293], ["O", 0.7592, 0.3462, 0.9726], ["O", 0.0927, 0.3436, 0.7403], ["O", 0.6863, 0.2114, 0.7731], ["O", 0.8967, 0.5394, 0.9711], ["O", 0.5991, 0.2543, 0.1139], ["Ta", 0.8223, 0.7458, 0.7355], ["O", 0.9115, 0.1565, 0.5472], ["Ta", 0.1681, 0.698, 0.5473], ["O", 0.6471, 0.3858, 0.2983], ["Ta", 0.4869, 0.4773, 0.8024], ["O", 0.0041, 0.5574, 0.2368], ["O", 0.539, 0.6199, 0.2548], ["O", 0.9369, 0.8426, 0.7959], ["O", 0.4916, 0.6288, 0.7631], ["Ta", 0.4106, 0.2114, 0.647], ["Ta", 0.7759, 0.1873, 0.9179], ["Ta", 0.1304, 0.6734, 0.2317], ["Ta", 0.5383, 0.736, 0.1322], ["O", 0.5778, 0.7757, 0.4423], ["Mg", 0.6007, 0.9976, 0.7882], ["O", 0.8222, 0.7472, 0.5662], ["O", 0.9404, 0.3498, 0.1392], ["O", 0.0824, 0.9512, 0.9369], ["O", 0.4321, 0.8138, 0.2593], ["Ta", 0.6294, 0.517, 0.3871], ["O", 0.9126, 0.1532, 0.8527], ["Ta", 0.2818, 0.1875, 0.3401], ["O", 0.5442, 0.4746, 0.9583]]}, "run_times": ["r²SCAN and HSE06 on the channel's crystal in our DFT code (4 atoms): 11 s on 16 vCPUs (Intel Xeon).", "melt, quench and vibrations of the glass with PET-MAD, 6 runs (96 atoms): 1,979 to 2,067 s each on 4 vCPUs (AMD EPYC).", "r²SCAN relaxation of the glass in our DFT code, 6 runs (96 atoms): 147 to 316 s each on 16 vCPUs (AMD EPYC).", "levels of the glass in our DFT code, once with HSE06 and twice with dielectric-dependent PBE0, 6 runs (96 atoms): 260 to 437 s each on 16 vCPUs (AMD EPYC, Intel Xeon).", "melt and quench of the insulator on the channel with PET-MAD, 10 runs (289 atoms): 551 to 1,463 s each on 16 vCPUs (AMD EPYC, Intel Xeon).", "r²SCAN relaxation of the stack in our DFT code, 10 runs (379 atoms): 407 to 1,831 s each on 16 vCPUs (Intel Xeon)."]}